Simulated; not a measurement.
{"formula": "C11H8AgN5O3", "space_group": "P-1", "property": "relaxed structure and formation energy", "method": {"name": "r²SCAN+rVV10", "program": "dft", "known_error": "On molecular and organic crystals with hydrogen in our tests, none with a Hubbard U, it put 14 formation energies 0.1 eV per atom below their measured enthalpies, and made volumes 5% too small, on average. Its competing phases and elements may have used any of our builds. Put on one zero, their energies agreed within 0.13 meV per atom in nine of ten, but about one magnetic run in fifty ended in another state."}, "notes": ["The hull is built from a list of measured and predicted phases of these elements, in the same method. Most of those were relaxed by a learned potential and then loosely by DFT, which in a few left the potential's cell as it was.", "In our tests the cohesive energies of 22 transition metals missed by 0.4 eV per atom on average, and a compound carries its elements' errors in proportion.", "The formation energy leaves out zero-point energy, which matters with so much hydrogen.", "An organic compound can lie far above the hull and still keep, since its bonds change only over high barriers.", "The groups are judged by their atoms' distances, and leave out bonds to metals.", "A label such as C1 counts that element's sites, in the structure's order.", "The formation energy is relative to fcc Ag, graphite, O₂ molecules, N₂ molecules and H₂ molecules.", "Our list of phases has no other structure of this formula, so none was compared.", "r²SCAN+rVV10 puts Cu's and Ag's filled d levels too high, so such a compound's gap is typically 0.6 to 1.1 eV too narrow, and can close."], "values": {"formation_energy_eV_per_atom": -0.002, "energy_above_hull_meV_per_atom": 411, "cohesive_energy_eV_per_atom": 4.97, "band_gap_eV": 2.21, "gap_is_direct": false, "least_direct_gap_eV": 2.23, "density_g_per_cm3": 2.19, "volume_Å3_per_atom": 9.93, "magnetic_order": "none", "covalent_groups_of_non_metals_per_formula_unit": {"C11H8N4": 1, "NO3": 1}, "dimensions_of_bonding": 1, "is_polar": false, "nearest_neighbours_Å": {"C–H": 1.08, "O–N": 1.24, "N–N": 1.29, "C–N": 1.33, "Ag–N": 2.21}, "neighbours": {"Ag": "3 N (1 at 2.21, 1 at 2.25 and 1 at 2.68 Å, the nearest two 148° apart) and 2 O at 2.53 and 2.63 Å [distorted AgN₃O₂ square pyramid; 1 more O at 2.98 Å]", "C1 and C4": "1 N at 1.37 Å and 2 C at 1.39 to 1.40 Å", "C2, C5, C6, C8, C9, C10 and C11": "1 H at 1.08 Å and 2 C at 1.38 to 1.41 Å (C–C–C 116 to 122°)", "C3": "2 N at 1.33 and 1.41 Å and 1 C at 1.39 Å", "C7": "1 H at 1.08 Å, 1 N at 1.34 Å and 1 C at 1.38 Å (N–C–C 123°)", "O1 and O3": "1 N at 1.26 Å and 1 Ag at 2.53 to 2.63 Å (N–O–Ag 103 to 116°)", "O2": "1 N at 1.24 Å", "N1": "1 N at 1.29 Å, 1 C at 1.37 Å (N–N–C 110°) and 1 Ag at 2.21 Å", "N2": "2 N at 1.29 and 1.35 Å (108° apart) and 1 Ag at 2.68 Å", "N3": "1 N at 1.35 Å and 2 C at 1.37 and 1.41 Å", "N4": "2 C at 1.33 and 1.34 Å (118° apart) and 1 Ag at 2.25 Å", "N5": "3 O (1 at 1.24 and 2 at 1.26 Å)", "H1, H2, H3, H4, H5, H6, H7 and H8": "1 C at 1.08 Å"}, "lowest_mixture_of_other_formulas": [{"formula": "NH4CH2O2N", "space_group": "Ibam", "share_of_atoms": 0.442, "formation_energy_eV_per_atom": -0.731, "structure_is_from": "the Materials Project"}, {"formula": "C", "share_of_atoms": 0.344}, {"formula": "N2", "space_group": "P4_2/mnm", "share_of_atoms": 0.089, "formation_energy_eV_per_atom": -0.047, "structure_is_from": "the Materials Project"}, {"formula": "NH4HCO3", "space_group": "Pccn", "share_of_atoms": 0.089, "formation_energy_eV_per_atom": -0.965, "structure_is_from": "the Materials Project"}, {"formula": "Ag", "share_of_atoms": 0.036}], "energy_above_that_mixture_meV_per_atom": 411}, "structure": {"cell": {"a": 8.173, "b": 8.47, "c": 9.554, "alpha": 102.14, "beta": 108.62, "gamma": 108.81}, "sites": [["Ag", "2i", 0.1778, 0.3708, 0.4428], ["C", "2i", 0.1129, 0.6104, 0.8826], ["C", "2i", 0.1323, 0.7526, 1.0013], ["C", "2i", 0.1964, 0.2345, 0.7303], ["C", "2i", 0.2033, 0.4991, 0.9175], ["C", "2i", 0.2245, 0.1363, 0.828], ["C", "2i", 0.2424, 0.7754, 0.1538], ["C", "2i", 0.245, 0.0609, 0.5434], ["C", "2i", 0.2692, -0.0039, 0.7779], ["C", "2i", 0.2762, 0.955, 0.6319], ["C", "2i", 0.3159, 0.5231, 0.0715], ["C", "2i", 0.33, 0.6613, 0.1883], ["O", "2i", 0.2626, 0.1985, 0.234], ["O", "2i", 0.4695, 0.7129, 0.7898], ["O", "2i", 0.4694, 0.6622, 0.5566], ["N", "2i", 0.0132, 0.5511, 0.7222], ["N", "2i", 0.0359, 0.4141, 0.6576], ["N", "2i", 0.1507, 0.3793, 0.7728], ["N", "2i", 0.2094, 0.201, 0.5924], ["N", "2i", 0.4419, 0.2742, 0.2948], ["H", "2i", 0.0626, 0.8385, 0.9739], ["H", "2i", 0.2136, 0.1682, 0.9396], ["H", "2i", 0.2525, 0.0396, 0.4302], ["H", "2i", 0.2623, 0.8845, 0.2496], ["H", "2i", 0.2989, 0.9193, 0.8521], ["H", "2i", 0.3054, 0.8433, 0.5878], ["H", "2i", 0.3865, 0.438, 0.0991], ["H", "2i", 0.4105, 0.6821, 0.3103]], "relaxed_in": "r²SCAN+rVV10", "before_relaxation": {"source": "a measured one from the Crystallography Open Database", "space_group": "P-1", "cell": {"a": 8.308, "b": 8.675, "c": 9.664, "alpha": 102.38, "beta": 109.29, "gamma": 107.13}, "sites": [["Ag", "2i", 0.1925, 0.3772, 0.4467], ["C", "2i", 0.1077, 0.6085, 0.8791], ["C", "2i", 0.1252, 0.7488, 0.997], ["C", "2i", 0.196, 0.2377, 0.7297], ["C", "2i", 0.2006, 0.5014, 0.9149], ["C", "2i", 0.2215, 0.142, 0.8259], ["C", "2i", 0.2355, 0.7721, 0.1474], ["C", "2i", 0.2462, 0.0654, 0.5469], ["C", "2i", 0.2656, 0.0027, 0.7776], ["C", "2i", 0.2744, 0.9615, 0.6342], ["C", "2i", 0.3138, 0.5259, 0.0681], ["C", "2i", 0.3263, 0.6612, 0.1828], ["O", "2i", 0.2669, 0.196, 0.2241], ["O", "2i", 0.4653, 0.7096, 0.7859], ["O", "2i", 0.481, 0.6642, 0.5633], ["N", "2i", 0.0069, 0.5497, 0.7193], ["N", "2i", 0.0324, 0.4153, 0.6559], ["N", "2i", 0.1492, 0.3826, 0.7712], ["N", "2i", 0.2103, 0.2052, 0.5937], ["N", "2i", 0.4406, 0.2743, 0.2907], ["H", "2i", 0.0639, 0.8228, 0.9735], ["H", "2i", 0.2095, 0.17, 0.9216], ["H", "2i", 0.2523, 0.0375, 0.4487], ["H", "2i", 0.2516, 0.8653, 0.2304], ["H", "2i", 0.2895, 0.9365, 0.8425], ["H", "2i", 0.2992, 0.8644, 0.5972], ["H", "2i", 0.3781, 0.4541, 0.092], ["H", "2i", 0.3983, 0.6805, 0.2891]]}}, "measured": ["Measured at 168 K: a = 8.308 Å, b = 8.675 Å, c = 9.664 Å, α = 102.38°, β = 109.29° and γ = 107.13° (Richardson and Steel, Dalton Transactions, 2003; COD 7012031). The relaxed volume is 5.7% smaller. In the measured cell, the relaxed fractional coordinates put every atom but H within 0.12 Å of its measured place, and every H within 0.22 Å. A measured place of H is often rough, above all where it was found with X-rays, which hardly see H and put it too near the atom that it is bonded to."], "notes_on_the_results": {"notes": ["DFT reaches this structure both by itself and after a learned potential has taken the relaxation's first steps. No distortion of lower symmetry was looked for, except any that an order of spins or orbitals brings, so the crystal may be unstable against one.", "Its volume ends 6% smaller than in the measured structure from which it began. The calculation leaves out thermal and zero-point expansion.", "The strongest bonds, judged by their lengths, form chains, and the shortest contact between those is H–H at 1.98 Å. Between atoms other than H it is C–N at 3.26 Å.", "No moments survive from a start with parallel spins.", "The band gap is indirect, from the zone-boundary point k = (0, 0.5, −0.5) to the zone-boundary point k = (0, 0.5, 0). The least direct gap lies at the zone-boundary point k = (0, 0.5, 0). Here k is in the reciprocal axes of the conventional cell."]}, "run_times": {"relaxation_and_ground_state": ["The learned potential PET-MAD, first guess at the structure, which DFT may not use (56 atoms): 46 s on 4 vCPUs (AMD EPYC).", "r²SCAN+rVV10 single point, 2 runs (56 atoms, 18 k-points, spin-polarised): 13 to 37 s each on 16 vCPUs.", "r²SCAN+rVV10 relaxation, 4 runs (56 atoms): from 17 s (18 k-points, 2 steps) to 72 s (12 k-points, 14 steps) on 16 vCPUs (Intel Xeon), summing to 3.8 min.", "r²SCAN+rVV10 single point with band energies, 3 runs (56 atoms, 18 k-points): from 20 s (bands at 15 k-points) to 56 s (bands at 60 k-points) on 16 vCPUs (Intel Xeon), summing to 2.1 min.", "Together these used 1.9 vCPU-hours."]}}